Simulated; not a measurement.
{"film": "amorphous CaMgSi₂O₆", "gas": "NH₃", "bond": "Si–O", "reaction": "Si–O + NH₃ → Si–NH₂ + H–O", "method": "Plane-wave PAW DFT in VASP 6.6.1, at Γ, in fixed periodic cells with one molecule and no spin. The learned potential PET-MAD, with D3(BJ), proposed paths from each bond's roomiest sides, chose the bonds that DFT repeats, and chose the optimiser's steps. r²SCAN+rVV10 converged every minimum and saddle on its own forces at 400 eV, and relaxed down both sides of each saddle. Vibrations, and the energies that an outcome or a doubt quotes, are also at those settings. The other energies are single points at those structures, at 600 eV and with harder PAW datasets for most non-metals, in r²SCAN+rVV10, r²SCAN, rev-vdW-DF2 and PBE0-D3(BJ), of which the last three may prefer other structures. The top and the products were also tried as a triplet and with opposed spins, in r²SCAN+rVV10.", "cells": "The film is modelled by 6 periodic cells, with no surface, which were chosen from 8 for a low energy, a wide gap and few dangling bonds. First the learned potential PET-MAD-S 1.6 quenched them from the melt at a median of about 70 K/ps, with springs to keep hot anions from pairing. r²SCAN, in an earlier build of our DFT code, then aged each by keeping whichever of over 100 local disturbances lowered it, and r²SCAN+rVV10 relaxed it to zero stress. This record uses 3 of them, with their atoms relaxed again in VASP.", "atoms_in_a_cell": {"Ca": 11, "Mg": 11, "O": 66, "Si": 22}, "check_against_measurements": "These reactions missed our check against the literature, which is thin, and covers only H₂O and H₂ at Si–O, Ge–O, Si–Si and Si–N. With zero-point energies, r²SCAN+rVV10's lowest energies of reaction were 0.5 to 1.6 eV under four measured enthalpies, in silica, a sodium silicate and amorphous silicon, with one sign right. That mean error of 1.1 eV, or 530% of their size, misses both our first mark of 35% and the looser 0.3 eV that replaced it. Looking afterwards, we found each measured value between our lowest and typical ones, so these quickly made cells' most strained bonds are probably weaker than those that such measurements see. Only two of three measured orders were right, as H₂ came out harder to free from silicon than from its nitride. Two barriers met their mark of 25% on average, which says little: H₂'s release from silicon was 36% too high, and SiO₂'s typical barrier for H₂O matched a value that a model only extrapolates from the growth of cracks.", "known_errors": "In 14 such reactions of small molecules, all four functionals put the top too low against CCSD(T), by 0.16 to 0.23 eV on average (12 to 18%). So their agreement doesn't bound the error, and a rate may be 10³ to 10⁴ times too high at 25 °C, though tunnelling would raise the true one. Their energies of reaction were 0.03 to 0.05 eV off (4 to 8%). At 26 bonds in films, none of them a sulphide or selenide, our second DFT code agreed in r²SCAN+rVV10 to about 0.01 eV (1 to 2%). So did a 2×2×2 mesh, but for In₂O₃ and silicon's Si–Si, where it was 0.05 to 0.08 eV higher (3 to 13%). The search can miss the molecule's lowest pose near a bond, which leaves a barrier too low. The rest is by the learned potential. In a cell twice as wide, tops moved by 0.05 eV on average (3%) and products by 0.08 eV (13%), mostly down. The choice of random bonds leaves a typical value unsure by about 0.2 eV (11% of a top, and 27% of an energy of reaction), and a lowest value depends on these cells' few most strained bonds. The search is less sure in a film with a metal. In three of six such cases, twice the effort found a top or products 0.3 to 0.4 eV lower (about half the lowest values' mean size). It moved medians by up to 0.4 eV (45% of their mean size) for H₂O, and by up to 1.9 eV (160%) for HBr in Al₂O₃, so a large molecule's typical values in a dense film mean little.", "definitions": "The molecule H–Y splits across one of the film's bonds M–X, to give M–Y and X–H. Here M is Si, X is O, and Y is the molecule's N. In a silicate X may have no second Si, so that the reaction there cuts no bridge between two Si. Energies over the free gas include the strain of making room in a cell of fixed volume, which a surface would spare, and which can outweigh the bonds' own energies in a dense film or for a large molecule. The molecule reacts alone, inside the film. A second molecule, a surface, a charge or a radical can lower the barrier greatly. Other reactions, as where H goes to an atom that isn't bonded to M, weren't searched, and may be easier or end lower. These products too may lie lower once they have moved further apart. The top is the path's highest saddle, and the barrier counts from the lowest minimum found before it, which is usually the intact molecule near the bond or bound to M. Its way through the film to that minimum isn't included, and may be the slower step. The potential also proposed other forms of the molecule and of the products near the path's two ends, and the ways between those and the path weren't followed. The energy of reaction is that of the products' lowest form found. Where the film relaxed lower once the gas was taken away, energies count from that. Rates are for one bond, by harmonic transition-state theory, with no tunnelling or back reaction. Only the molecule, M, X and X's own H vibrate, none more softly than 60 cm⁻¹. A prefactor goes with the barrier as given, and so holds the zero-point term. The rate at 1 bar is the rate once there times the chance that a molecule is there, in equilibrium with an ideal gas, and free energies have each gas at 1 bar. The film needn't last at these temperatures.", "search": "The cells have 265 such bonds. The potential searched 24 at random, and 24 more whose tops or products were their cell's lowest in a quicker look at the rest. At the random ones it found a saddle at 23 and no path at 1. Those counts aren't DFT's.", "summary_eV": {"the lowest top over the free gas": {"r²SCAN+rVV10": 1.05, "r²SCAN": 1.36, "rev-vdW-DF2": 1.15, "PBE0-D3(BJ)": 1.06}, "the barrier at the bond with the lowest top": {"r²SCAN+rVV10": 0.6, "r²SCAN": 0.62, "rev-vdW-DF2": 0.47, "PBE0-D3(BJ)": 0.66}, "the lowest energy of reaction": {"r²SCAN+rVV10": -0.12, "r²SCAN": 0.18, "rev-vdW-DF2": 0.06, "PBE0-D3(BJ)": -0.13}, "a typical top over the free gas": {"r²SCAN+rVV10": 1.98, "r²SCAN": 2.3, "rev-vdW-DF2": 2.03, "PBE0-D3(BJ)": 2.03, "note": "It's over 3 bonds. A doubt at one of them: With the gas taken from the path's start, the film relaxes to a form 0.19 eV over its first, so energies over the bare film may be too high by as much, and the barrier off by as much. A doubt at one of them: With the gas taken from the path's start, the film relaxes to a form 0.83 eV over its first, so energies over the bare film may be too high by as much, and the barrier off by as much."}, "a typical barrier": {"r²SCAN": 1.01, "rev-vdW-DF2": 0.93, "PBE0-D3(BJ)": 1.02, "note": "It's over 3 bonds. A doubt at one of them: With the gas taken from the path's start, the film relaxes to a form 0.19 eV over its first, so energies over the bare film may be too high by as much, and the barrier off by as much. A doubt at one of them: With the gas taken from the path's start, the film relaxes to a form 0.83 eV over its first, so energies over the bare film may be too high by as much, and the barrier off by as much."}, "a typical energy of reaction": {"r²SCAN+rVV10": 1.04, "r²SCAN": 1.36, "rev-vdW-DF2": 1.13, "PBE0-D3(BJ)": 1.08, "note": "It's over 3 bonds. A doubt at one of them: With the gas taken from the path's start, the film relaxes to a form 0.19 eV over its first, so energies over the bare film may be too high by as much, and the barrier off by as much. A doubt at one of them: With the gas taken from the path's start, the film relaxes to a form 0.83 eV over its first, so energies over the bare film may be too high by as much, and the barrier off by as much."}}, "methods_agree_on": {"the sign of the lowest energy of reaction": false, "the sign of a typical energy of reaction": true, "the order of the bonds' tops": false, "the order of their energies of reaction": true}, "bonds": [{"cell": 2, "atoms_M_and_X": [90, 37], "chosen_for": "being typical", "outcome": "The path has one saddle. The barrier counts from another minimum of the molecule's, which lies 0.07 eV under the path's start. The molecule rests on another atom than M, and the barrier includes its move from there, where it may split more easily. The products' lowest form is 0.74 eV under the path's own end. M and X are still bonded at the path's end, so any barrier to their parting isn't included.", "over_the_free_gas_and_the_bare_film_eV": {"before the top": {"r²SCAN+rVV10": 0.5, "r²SCAN": 0.82, "rev-vdW-DF2": 0.63, "PBE0-D3(BJ)": 0.52}, "top": {"r²SCAN+rVV10": 1.99, "r²SCAN": 2.3, "rev-vdW-DF2": 2.1, "PBE0-D3(BJ)": 1.96}, "products": {"r²SCAN+rVV10": 0.9, "r²SCAN": 1.21, "rev-vdW-DF2": 1.06, "PBE0-D3(BJ)": 0.89}}, "barrier_eV": {"r²SCAN+rVV10": 1.49, "r²SCAN": 1.48, "rev-vdW-DF2": 1.47, "PBE0-D3(BJ)": 1.45}, "r²SCAN+rVV10": {"zero-point_energies_to_add_eV": {"before the top": 0.17, "top": 0.07, "products": 0.09}, "top's_imaginary_wavenumber_with_the_rest_of_the_film_held_per_cm": 150, "bare_film": {"M's_neighbours_Å": "O 1.60, O 1.61, O 1.68, O 1.68", "X's_neighbours_Å": "Si 1.60, Mg 2.03, Ca 2.45", "angles_at_X_from_M_degrees": [118, 144], "distances_Å": {"M–X": 1.6}, "Bader_charges": {"M": 3.22, "X": -1.62}, "gap_at_Γ_eV": {"r²SCAN+rVV10": 4.63, "PBE0-D3(BJ)": 6.59}}, "before the top": {"distances_Å": {"M–X": 1.6, "M–Y": 3.09, "Y–H": 1.03, "X–H": 2.44}, "Bader_charges": {"M": 3.21, "X": -1.62, "Y": -1.3, "H": 0.44}, "Y's_neighbours_Å": "H 1.02, H 1.02, H 1.03, Ca 2.30, Ca 2.68", "other_bonds_changed": {"made": {"Ca–N(Y)": 2, "Mg–O": 2}, "parted": {"Ca–O": 1}}, "gap_at_Γ_eV": {"r²SCAN+rVV10": 4.71, "PBE0-D3(BJ)": 6.65}}, "top": {"distances_Å": {"M–X": 1.65, "M–Y": 2.38, "Y–H": 1.67, "X–H": 0.99}, "Bader_charges": {"M": 3.21, "X": -1.52, "Y": -1.45, "H": 0.65}, "other_bonds_changed": {"made": {"Ca–N(Y)": 2, "Mg–O": 2}, "parted": {"Ca–O(X)": 1, "Ca–O": 1}}, "gap_at_Γ_eV": {"r²SCAN+rVV10": 3.92, "PBE0-D3(BJ)": 5.75}}, "products": {"distances_Å": {"M–X": 3.18, "M–Y": 1.74, "Y–H": 2.51, "X–H": 0.97}, "Bader_charges": {"M": 3.19, "X": -1.34, "Y": -1.76, "H": 0.59}, "Y's_neighbours_Å": "H 1.03, H 1.07, Si 1.74, Mg 2.33, Ca 2.75", "other_bonds_changed": {"made": {"Ca–O": 1, "Ca–O(X)": 2, "Ca–N(Y)": 1, "Mg–O": 1, "Mg–N(Y)": 1}, "parted": {"Ca–O": 2, "Ca–O(X)": 1, "Mg–O(X)": 1}}, "gap_at_Γ_eV": {"r²SCAN+rVV10": 4.73, "PBE0-D3(BJ)": 6.68}}, "atoms_about_M_at_the_top_Å": "Si(M) 0.00 0.00 0.00; O 1.12 1.16 -0.04; O(X) 0.06 -1.50 0.68; O -1.54 0.65 0.07; O 0.07 -0.63 -1.58; H(H) -0.08 -1.34 1.65; N(Y) -0.09 0.16 2.37; H -1.04 0.50 2.25; Si -1.63 2.31 0.00; Si 1.50 -1.38 -2.00; H 0.32 0.85 3.00; O 2.16 -2.17 -0.73; O -2.42 -2.03 -0.20; Mg 0.87 -3.29 0.52; Ca 1.70 -1.27 3.49; O 0.84 -3.07 2.68; O -0.91 -4.00 1.23; Mg -1.19 2.67 3.19; Ca -2.03 -0.61 4.21; O -1.83 -3.04 3.32; O -0.70 1.54 4.70", "rates": {"25 °C": {"log10_prefactor_per_s": 14.6, "log10_rate_once_there_per_s": -10.6, "log10_rate_at_1_bar_per_s": -29.8, "its_range_over_the_methods": [-35.1, -29.4], "free_energy_of_reaction_eV": 1.46}, "400 °C": {"log10_prefactor_per_s": 13.9, "log10_rate_once_there_per_s": 2.8, "log10_rate_at_1_bar_per_s": -10.7, "its_range_over_the_methods": [-13.0, -10.5], "free_energy_of_reaction_eV": 2.11}, "900 °C": {"log10_prefactor_per_s": 13.8, "log10_rate_once_there_per_s": 7.4, "log10_rate_at_1_bar_per_s": -4.0, "its_range_over_the_methods": [-5.3, -3.9], "free_energy_of_reaction_eV": 2.94}}}}, {"cell": 2, "atoms_M_and_X": [102, 84], "chosen_for": "being typical", "outcome": "The path has 2 saddles. The barrier counts from another minimum of the molecule's, which lies 0.07 eV under the path's start. The molecule rests on another atom than M, and the barrier includes its move from there, where it may split more easily. With the rest of the film held, the reacting atoms have no unstable vibration at the top, so their softest stands in for it, and any rate is rougher. The products' lowest form is 0.14 eV under the path's own end.", "over_the_free_gas_and_the_bare_film_eV": {"before the top": {"r²SCAN": 1.74, "rev-vdW-DF2": 1.42, "PBE0-D3(BJ)": 1.51}, "top": {"r²SCAN+rVV10": 1.98, "r²SCAN": 2.31, "rev-vdW-DF2": 1.91, "PBE0-D3(BJ)": 2.09}, "products": {"r²SCAN+rVV10": 1.08, "r²SCAN": 1.4, "rev-vdW-DF2": 1.14, "PBE0-D3(BJ)": 1.14}}, "barrier_eV": {"rev-vdW-DF2": 0.49, "PBE0-D3(BJ)": 0.58}, "r²SCAN+rVV10": {"zero-point_energies_to_add_eV": {"before the top": 0.17, "top": 0.14, "products": 0.18}, "each_step's_start,_saddle_and_end_over_the_path's_start,_at_the_search's_settings,_eV": [[0.0, 0.5, -0.16], [-0.16, 0.2, -0.24]], "bare_film": {"M's_neighbours_Å": "O 1.60, O 1.61, O 1.64, O 1.68", "X's_neighbours_Å": "Si 1.67, Si 1.68, Ca 2.54", "angles_at_X_from_M_degrees": [89, 124], "distances_Å": {"M–X": 1.68}, "Bader_charges": {"M": 3.21, "X": -1.66}, "gap_at_Γ_eV": {"r²SCAN+rVV10": 4.63, "PBE0-D3(BJ)": 6.59}}, "before the top": {"distances_Å": {"M–X": 1.69, "M–Y": 2.82, "Y–H": 1.02, "X–H": 3.48}, "Bader_charges": {"M": 3.21, "X": -1.66, "Y": -1.28, "H": 0.46}, "Y's_neighbours_Å": "H 1.02, H 1.02, H 1.02, Ca 2.25", "other_bonds_changed": {"made": {"Ca–O": 3, "Ca–N(Y)": 1}, "parted": {"Ca–O": 3, "Ca–O(X)": 1}}, "gap_at_Γ_eV": {"r²SCAN+rVV10": 4.45, "PBE0-D3(BJ)": 6.37}}, "top": {"distances_Å": {"M–X": 2.46, "M–Y": 1.88, "Y–H": 1.02, "X–H": 1.93}, "Bader_charges": {"M": 3.15, "X": -1.6, "Y": -1.53, "H": 0.49}, "other_bonds_changed": {"made": {"Ca–O": 3, "Ca–N(Y)": 1, "Mg–O(X)": 1}, "parted": {"Ca–O": 2, "Ca–O(X)": 1}}, "gap_at_Γ_eV": {"r²SCAN+rVV10": 4.57, "PBE0-D3(BJ)": 6.51}}, "products": {"distances_Å": {"M–X": 3.37, "M–Y": 1.77, "Y–H": 2.4, "X–H": 0.97}, "Bader_charges": {"M": 3.18, "X": -1.47, "Y": -1.67, "H": 0.62}, "Y's_neighbours_Å": "H 1.03, H 1.03, Si 1.77, Si 1.95", "other_bonds_changed": {"made": {"Ca–O": 1, "Mg–O": 1, "Mg–O(X)": 2, "Si–N(Y)": 1}, "parted": {"Ca–O": 2, "Ca–O(X)": 1}}, "gap_at_Γ_eV": {"r²SCAN+rVV10": 4.63, "PBE0-D3(BJ)": 6.57}}, "atoms_about_M_at_the_top_Å": "Si(M) 0.00 0.00 0.00; O 0.43 -1.26 0.88; O -1.11 -0.15 -1.15; O -0.86 0.87 1.16; N(Y) 1.60 -0.19 -0.96; H 1.28 -0.35 -1.93; H(H) 2.14 0.68 -0.85; H 2.12 -1.00 -0.58; O(X) 1.21 2.14 0.00; Si -0.24 0.70 2.68; O 1.36 0.88 2.67; Si 0.88 2.74 -1.48; O -0.74 3.00 -1.43; O 1.61 1.91 -2.68; O 0.71 -1.05 -3.44; Mg 2.49 2.29 1.63; Ca 3.24 0.17 -3.06; O 4.20 1.47 0.90; O 4.45 -0.32 -1.16; O 1.55 4.25 -1.70; Si 4.80 1.19 -0.57; Mg 1.29 4.92 0.41; O 3.08 4.07 0.74; O 4.34 2.11 -1.86", "rates": {"25 °C": {"log10_prefactor_per_s": 13.1, "log10_rate_once_there_per_s": 3.5, "log10_rate_at_1_bar_per_s": -31.0, "its_range_over_the_methods": [-36.7, -29.8], "free_energy_of_reaction_eV": 1.73}, "400 °C": {"log10_prefactor_per_s": 12.9, "log10_rate_once_there_per_s": 8.6, "log10_rate_at_1_bar_per_s": -11.5, "its_range_over_the_methods": [-14.0, -11.0], "free_energy_of_reaction_eV": 2.41}, "900 °C": {"log10_prefactor_per_s": 12.8, "log10_rate_once_there_per_s": 10.3, "log10_rate_at_1_bar_per_s": -4.7, "its_range_over_the_methods": [-6.2, -4.4], "free_energy_of_reaction_eV": 3.28}}}, "doubts": ["Some of these results are doubtful; see the notes after them."], "notes_on_the_results": {"doubts": ["With the gas taken from the path's start, the film relaxes to a form 0.19 eV over its first, so energies over the bare film may be too high by as much, and the barrier off by as much."]}}, {"cell": 2, "atoms_M_and_X": [106, 79], "chosen_for": "a low top", "outcome": "The path has one saddle. The barrier counts from another minimum of the molecule's, which lies 0.31 eV under the path's start. The molecule rests on another atom than M, and the barrier includes its move from there, where it may split more easily. With the rest of the film held, the reacting atoms have no unstable vibration at the top, so their softest stands in for it, and any rate is rougher.", "over_the_free_gas_and_the_bare_film_eV": {"before the top": {"r²SCAN+rVV10": 0.45, "r²SCAN": 0.74, "rev-vdW-DF2": 0.68, "PBE0-D3(BJ)": 0.41}, "top": {"r²SCAN+rVV10": 1.05, "r²SCAN": 1.36, "rev-vdW-DF2": 1.15, "PBE0-D3(BJ)": 1.06}, "products": {"r²SCAN+rVV10": -0.12, "r²SCAN": 0.18, "rev-vdW-DF2": 0.06, "PBE0-D3(BJ)": -0.13}}, "barrier_eV": {"r²SCAN+rVV10": 0.6, "r²SCAN": 0.62, "rev-vdW-DF2": 0.47, "PBE0-D3(BJ)": 0.66}, "r²SCAN+rVV10": {"zero-point_energies_to_add_eV": {"before the top": 0.17, "top": 0.13, "products": 0.15}, "bare_film": {"M's_neighbours_Å": "O 1.59, O 1.70, O 1.72, O 1.79, O 1.91", "X's_neighbours_Å": "Si 1.64, Si 1.70", "angles_at_X_from_M_degrees": [126], "distances_Å": {"M–X": 1.7}, "Bader_charges": {"M": 3.25, "X": -1.63}, "gap_at_Γ_eV": {"r²SCAN+rVV10": 4.63, "PBE0-D3(BJ)": 6.59}}, "before the top": {"distances_Å": {"M–X": 1.71, "M–Y": 3.07, "Y–H": 1.01, "X–H": 3.0}, "Bader_charges": {"M": 3.25, "X": -1.62, "Y": -1.4, "H": 0.42}, "Y's_neighbours_Å": "H 1.01, H 1.01, H 1.02, Mg 2.09", "other_bonds_changed": {"made": {"Mg–N(Y)": 1}}, "gap_at_Γ_eV": {"r²SCAN+rVV10": 4.7, "PBE0-D3(BJ)": 6.65}}, "top": {"distances_Å": {"M–X": 2.36, "M–Y": 1.92, "Y–H": 1.04, "X–H": 1.65}, "Bader_charges": {"M": 3.22, "X": -1.58, "Y": -1.46, "H": 0.55}, "other_bonds_changed": {"made": {"Mg–O(X)": 1, "Mg–O": 1}, "parted": {"Mg–O": 1}}, "gap_at_Γ_eV": {"r²SCAN+rVV10": 4.5, "PBE0-D3(BJ)": 6.46}}, "products": {"distances_Å": {"M–X": 2.95, "M–Y": 1.8, "Y–H": 2.91, "X–H": 0.98}, "Bader_charges": {"M": 3.21, "X": -1.51, "Y": -1.6, "H": 0.67}, "Y's_neighbours_Å": "H 1.02, H 1.02, Si 1.80, Mg 2.13", "other_bonds_changed": {"made": {"Mg–O": 1, "Mg–N(Y)": 1, "Mg–O(X)": 1}}, "gap_at_Γ_eV": {"r²SCAN+rVV10": 4.76, "PBE0-D3(BJ)": 6.74}}, "atoms_about_M_at_the_top_Å": "Si(M) 0.00 0.00 0.00; O 1.33 0.90 -0.11; O -1.33 1.09 0.32; O 0.18 -0.44 1.69; O -0.23 0.20 -1.82; N(Y) -1.11 -1.55 -0.24; H(H) -0.41 -2.17 -0.71; O(X) 1.21 -1.98 -0.45; H -1.22 -1.98 0.68; H -1.97 -1.55 -0.81; Mg 1.45 1.24 -2.12; O -2.82 0.24 -1.70; Si 1.85 -2.79 0.75; O 2.84 -0.30 -2.15; O 3.07 -1.92 1.37; O 0.77 -3.32 1.93; Mg -3.35 -2.14 0.87; O -0.40 -4.20 -1.33; O -3.59 -2.49 -1.13; Mg 1.61 -3.98 -1.69; O 2.38 -4.19 0.12; Mg -0.78 -4.81 0.55", "rates": {"25 °C": {"log10_prefactor_per_s": 13.3, "log10_rate_once_there_per_s": 3.2, "log10_rate_at_1_bar_per_s": -15.1, "its_range_over_the_methods": [-20.4, -15.1], "free_energy_of_reaction_eV": 0.5}, "400 °C": {"log10_prefactor_per_s": 13.0, "log10_rate_once_there_per_s": 8.5, "log10_rate_at_1_bar_per_s": -4.4, "its_range_over_the_methods": [-6.7, -4.4], "free_energy_of_reaction_eV": 1.16}, "900 °C": {"log10_prefactor_per_s": 12.9, "log10_rate_once_there_per_s": 10.3, "log10_rate_at_1_bar_per_s": -0.6, "its_range_over_the_methods": [-1.9, -0.6], "free_energy_of_reaction_eV": 1.99}}}}, {"cell": 2, "atoms_M_and_X": [108, 75], "chosen_for": "being typical", "outcome": "The path has one saddle. The barrier counts from another minimum of the molecule's, which lies 0.07 eV under the path's start. The molecule rests on another atom than M, and the barrier includes its move from there, where it may split more easily. With the rest of the film held, the reacting atoms have no unstable vibration at the top, so their softest stands in for it, and any rate is rougher.", "over_the_free_gas_and_the_bare_film_eV": {"before the top": {"r²SCAN+rVV10": 1.02, "r²SCAN": 1.32, "rev-vdW-DF2": 1.24, "PBE0-D3(BJ)": 0.99}, "top": {"r²SCAN+rVV10": 1.98, "r²SCAN": 2.29, "rev-vdW-DF2": 2.09, "PBE0-D3(BJ)": 2.03}, "products": {"r²SCAN+rVV10": 1.13, "r²SCAN": 1.46, "rev-vdW-DF2": 1.2, "PBE0-D3(BJ)": 1.2}}, "barrier_eV": {"r²SCAN+rVV10": 0.96, "r²SCAN": 0.98, "rev-vdW-DF2": 0.84, "PBE0-D3(BJ)": 1.04}, "r²SCAN+rVV10": {"zero-point_energies_to_add_eV": {"before the top": 0.15, "top": 0.03, "products": 0.13}, "bare_film": {"M's_neighbours_Å": "O 1.60, O 1.61, O 1.64, O 1.68", "X's_neighbours_Å": "Si 1.64, Si 1.68, Mg 2.10", "angles_at_X_from_M_degrees": [96, 126], "distances_Å": {"M–X": 1.68}, "Bader_charges": {"M": 3.22, "X": -1.66}, "gap_at_Γ_eV": {"r²SCAN+rVV10": 4.63, "PBE0-D3(BJ)": 6.59}}, "before the top": {"distances_Å": {"M–X": 1.69, "M–Y": 2.96, "Y–H": 1.02, "X–H": 2.14}, "Bader_charges": {"M": 3.21, "X": -1.66, "Y": -1.37, "H": 0.48}, "Y's_neighbours_Å": "H 1.01, H 1.02, H 1.02, Mg 2.03, Ca 3.06", "other_bonds_changed": {"made": {"Ca–O": 4, "Mg–O": 6, "Mg–N(Y)": 1}, "parted": {"Ca–O": 3, "Mg–O": 4}}, "gap_at_Γ_eV": {"r²SCAN+rVV10": 4.52, "PBE0-D3(BJ)": 6.47}}, "top": {"distances_Å": {"M–X": 2.88, "M–Y": 1.76, "Y–H": 1.29, "X–H": 1.17}, "Bader_charges": {"M": 3.19, "X": -1.52, "Y": -1.61, "H": 0.57}, "other_bonds_changed": {"made": {"Ca–O": 4, "Ca–N(Y)": 1, "Mg–O": 5}, "parted": {"Ca–O": 3, "Mg–O": 4}}, "gap_at_Γ_eV": {"r²SCAN+rVV10": 4.48, "PBE0-D3(BJ)": 6.42}}, "products": {"distances_Å": {"M–X": 2.79, "M–Y": 1.75, "Y–H": 2.9, "X–H": 1.0}, "Bader_charges": {"M": 3.18, "X": -1.52, "Y": -1.67, "H": 0.66}, "Y's_neighbours_Å": "H 1.02, H 1.03, Si 1.75, Mg 2.34, Ca 2.90", "other_bonds_changed": {"made": {"Ca–O": 4, "Ca–N(Y)": 1, "Mg–O": 5, "Mg–N(Y)": 1}, "parted": {"Ca–O": 2, "Mg–O": 4}}, "gap_at_Γ_eV": {"r²SCAN+rVV10": 4.52, "PBE0-D3(BJ)": 6.46}}, "atoms_about_M_at_the_top_Å": "Si(M) 0.00 0.00 0.00; O 1.43 -0.18 -0.67; O -0.84 1.37 -0.13; O -1.07 -1.22 -0.31; N(Y) 0.32 -0.07 1.73; H(H) 0.77 -1.25 1.46; H -0.47 -0.21 2.36; H 1.11 0.35 2.20; Mg -2.63 0.40 -0.23; O -0.72 0.58 -2.72; O(X) 1.09 -2.36 1.26; Ca 0.43 2.42 -1.71; O -2.47 -0.03 1.78; Mg 2.46 -2.13 -0.21; Ca -1.56 2.00 2.16; Si 0.75 -2.74 2.79; O -0.84 -3.02 2.95; O 1.00 -1.56 3.89; O -0.94 0.45 4.25; O 3.34 -1.34 2.56; O 3.56 -3.72 0.64; O 1.85 -3.90 3.12", "rates": {"25 °C": {"log10_prefactor_per_s": 14.8, "log10_rate_once_there_per_s": -1.5, "log10_rate_at_1_bar_per_s": -29.1, "its_range_over_the_methods": [-34.4, -29.1], "free_energy_of_reaction_eV": 1.73}, "400 °C": {"log10_prefactor_per_s": 13.7, "log10_rate_once_there_per_s": 6.5, "log10_rate_at_1_bar_per_s": -10.4, "its_range_over_the_methods": [-12.8, -10.4], "free_energy_of_reaction_eV": 2.39}, "900 °C": {"log10_prefactor_per_s": 13.4, "log10_rate_once_there_per_s": 9.2, "log10_rate_at_1_bar_per_s": -3.9, "its_range_over_the_methods": [-5.3, -3.9], "free_energy_of_reaction_eV": 3.23}}}, "doubts": ["Some of these results are doubtful; see the notes after them."], "notes_on_the_results": {"doubts": ["With the gas taken from the path's start, the film relaxes to a form 0.83 eV over its first, so energies over the bare film may be too high by as much, and the barrier off by as much."]}}, {"cell": 3, "atoms_M_and_X": [92, 35], "chosen_for": "a low top", "outcome": "The path has 3 saddles. The molecule rests on another atom than M, and the barrier includes its move from there, where it may split more easily. With the rest of the film held, the reacting atoms have no unstable vibration at the top, so their softest stands in for it, and any rate is rougher. M and X stay bonded in the products.", "over_the_free_gas_and_the_bare_film_eV": {"before the top": {"r²SCAN+rVV10": -0.49, "r²SCAN": -0.2, "rev-vdW-DF2": -0.27, "PBE0-D3(BJ)": -0.51}, "top": {"r²SCAN+rVV10": 1.06, "r²SCAN": 1.36, "rev-vdW-DF2": 1.27, "PBE0-D3(BJ)": 1.04}, "products": {"r²SCAN+rVV10": 0.72, "r²SCAN": 1.0, "rev-vdW-DF2": 0.92, "PBE0-D3(BJ)": 0.64}}, "barrier_eV": {"r²SCAN+rVV10": 1.55, "r²SCAN": 1.56, "rev-vdW-DF2": 1.54, "PBE0-D3(BJ)": 1.55}, "r²SCAN+rVV10": {"zero-point_energies_to_add_eV": {"before the top": 0.15, "top": 0.05, "products": 0.14}, "each_step's_start,_saddle_and_end_over_the_path's_start,_at_the_search's_settings,_eV": [[0.0, 1.09, 0.91], [0.91, 0.91, 0.9], [0.9, 1.56, 1.19]], "bare_film": {"M's_neighbours_Å": "O 1.62, O 1.64, O 1.64, O 1.65", "X's_neighbours_Å": "Si 1.62, Mg 2.10, Ca 2.33, Mg 2.46", "angles_at_X_from_M_degrees": [77, 96, 147], "distances_Å": {"M–X": 1.62}, "Bader_charges": {"M": 3.18, "X": -1.62}, "gap_at_Γ_eV": {"r²SCAN+rVV10": 4.42, "PBE0-D3(BJ)": 6.39}}, "before the top": {"distances_Å": {"M–X": 1.63, "M–Y": 3.1, "Y–H": 1.03, "X–H": 2.5}, "Bader_charges": {"M": 3.19, "X": -1.62, "Y": -1.38, "H": 0.52}, "Y's_neighbours_Å": "H 1.02, H 1.02, H 1.03, Mg 2.10", "other_bonds_changed": {"made": {"Mg–O": 1, "Mg–N(Y)": 1}, "parted": {"Mg–O": 1}}, "gap_at_Γ_eV": {"r²SCAN+rVV10": 4.47, "PBE0-D3(BJ)": 6.43}}, "top": {"distances_Å": {"M–X": 1.71, "M–Y": 2.62, "Y–H": 2.24, "X–H": 1.02}, "Bader_charges": {"M": 3.19, "X": -1.55, "Y": -1.43, "H": 0.67}, "other_bonds_changed": {"made": {"Mg–O": 1, "Mg–N(Y)": 1}, "parted": {"Mg–O": 1, "Mg–O(X)": 1}}, "gap_at_Γ_eV": {"r²SCAN+rVV10": 2.93, "PBE0-D3(BJ)": 4.75}}, "products": {"distances_Å": {"M–X": 1.83, "M–Y": 1.92, "Y–H": 2.26, "X–H": 0.99}, "Bader_charges": {"M": 3.19, "X": -1.47, "Y": -1.58, "H": 0.62}, "Y's_neighbours_Å": "H 1.02, H 1.02, Si 1.92, Mg 2.09", "other_bonds_changed": {"made": {"Mg–O": 2, "Mg–N(Y)": 1}, "parted": {"Mg–O": 1, "Mg–O(X)": 1}}, "gap_at_Γ_eV": {"r²SCAN+rVV10": 3.87, "PBE0-D3(BJ)": 5.8}}, "atoms_about_M_at_the_top_Å": "Si(M) 0.00 0.00 0.00; O 0.48 1.27 0.84; O -1.53 0.41 -0.44; O 0.74 -0.10 -1.48; O(X) 0.10 -1.68 0.31; H(H) -0.74 -1.88 0.85; N(Y) -0.65 -0.38 2.51; Mg -0.17 -1.92 -1.85; Mg -1.26 2.27 0.66; H -0.64 0.55 2.93; O -2.29 -2.13 1.17; Mg 1.16 -1.22 2.93; H -1.43 -0.85 2.98; O -1.71 -3.16 -1.33; Ca 1.64 -3.59 0.29; O 1.31 -3.30 -1.85; Si -2.75 -3.03 -0.10", "rates": {"25 °C": {"log10_prefactor_per_s": 14.3, "log10_rate_once_there_per_s": -12.0, "log10_rate_at_1_bar_per_s": -14.0, "its_range_over_the_methods": [-19.0, -13.6], "free_energy_of_reaction_eV": 1.33}, "400 °C": {"log10_prefactor_per_s": 13.5, "log10_rate_once_there_per_s": 1.9, "log10_rate_at_1_bar_per_s": -3.8, "its_range_over_the_methods": [-6.0, -3.6], "free_energy_of_reaction_eV": 1.99}, "900 °C": {"log10_prefactor_per_s": 13.4, "log10_rate_once_there_per_s": 6.7, "log10_rate_at_1_bar_per_s": -0.1, "its_range_over_the_methods": [-1.4, 0.0], "free_energy_of_reaction_eV": 2.84}}}}, {"cell": 3, "atoms_M_and_X": [107, 45], "chosen_for": "low products", "outcome": "The path has one saddle. The barrier counts from another minimum of the molecule's, which lies 0.73 eV under the path's start. The molecule rests on another atom than M, and the barrier includes its move from there, where it may split more easily.", "over_the_free_gas_and_the_bare_film_eV": {"before the top": {"r²SCAN+rVV10": -0.17, "r²SCAN": 0.13, "rev-vdW-DF2": 0.0, "PBE0-D3(BJ)": -0.14}, "top": {"r²SCAN+rVV10": 2.1, "r²SCAN": 2.39, "rev-vdW-DF2": 2.18, "PBE0-D3(BJ)": 2.12}, "products": {"r²SCAN+rVV10": -0.1, "r²SCAN": 0.18, "rev-vdW-DF2": 0.15, "PBE0-D3(BJ)": -0.15}}, "barrier_eV": {"r²SCAN+rVV10": 2.27, "r²SCAN": 2.26, "rev-vdW-DF2": 2.17, "PBE0-D3(BJ)": 2.26}, "r²SCAN+rVV10": {"zero-point_energies_to_add_eV": {"before the top": 0.13, "top": 0.09, "products": 0.12}, "top's_imaginary_wavenumber_with_the_rest_of_the_film_held_per_cm": 325, "bare_film": {"M's_neighbours_Å": "O 1.61, O 1.63, O 1.65, O 1.65", "X's_neighbours_Å": "Si 1.65, Mg 1.97, Mg 2.06", "angles_at_X_from_M_degrees": [113, 125], "distances_Å": {"M–X": 1.65}, "Bader_charges": {"M": 3.22, "X": -1.64}, "gap_at_Γ_eV": {"r²SCAN+rVV10": 4.42, "PBE0-D3(BJ)": 6.39}}, "before the top": {"distances_Å": {"M–X": 1.65, "M–Y": 4.4, "Y–H": 1.01, "X–H": 5.29}, "Bader_charges": {"M": 3.22, "X": -1.64, "Y": -1.25, "H": 0.41}, "Y's_neighbours_Å": "H 1.01, H 1.02, H 1.02, Ca 2.40", "other_bonds_changed": {"made": {"Ca–N(Y)": 1}}, "gap_at_Γ_eV": {"r²SCAN+rVV10": 4.36, "PBE0-D3(BJ)": 6.33}}, "top": {"distances_Å": {"M–X": 2.44, "M–Y": 1.82, "Y–H": 1.07, "X–H": 1.53}, "Bader_charges": {"M": 3.19, "X": -1.52, "Y": -1.55, "H": 0.53}, "gap_at_Γ_eV": {"r²SCAN+rVV10": 3.58, "PBE0-D3(BJ)": 5.47}}, "products": {"distances_Å": {"M–X": 3.25, "M–Y": 1.76, "Y–H": 2.78, "X–H": 0.97}, "Bader_charges": {"M": 3.2, "X": -1.44, "Y": -1.68, "H": 0.61}, "Y's_neighbours_Å": "H 1.02, H 1.03, Si 1.76, Mg 2.13", "other_bonds_changed": {"made": {"Ca–O(X)": 1, "Mg–N(Y)": 1}, "parted": {"Ca–O": 2}}, "gap_at_Γ_eV": {"r²SCAN+rVV10": 4.62, "PBE0-D3(BJ)": 6.59}}, "atoms_about_M_at_the_top_Å": "Si(M) 0.00 0.00 0.00; O 1.04 0.58 -1.07; O -1.58 0.12 -0.37; O 0.28 0.96 1.30; N(Y) 0.16 -1.52 0.98; H(H) 0.32 -2.14 0.12; H -0.76 -1.66 1.43; H 0.90 -1.50 1.68; O(X) -0.24 -2.05 -1.30; Mg 1.64 2.03 0.41; O 2.85 -1.52 0.79; O -2.37 -1.63 2.21; Mg 0.06 -1.88 -3.17; Mg -1.28 -3.46 -0.53; O 1.68 -3.76 1.37; O -0.93 -4.51 1.09; O 0.70 -3.77 -3.27", "rates": {"25 °C": {"log10_prefactor_per_s": 13.0, "log10_rate_once_there_per_s": -25.3, "log10_rate_at_1_bar_per_s": -32.1, "its_range_over_the_methods": [-37.1, -32.1], "free_energy_of_reaction_eV": 0.48}, "400 °C": {"log10_prefactor_per_s": 12.5, "log10_rate_once_there_per_s": -4.5, "log10_rate_at_1_bar_per_s": -11.9, "its_range_over_the_methods": [-14.1, -11.9], "free_energy_of_reaction_eV": 1.11}, "900 °C": {"log10_prefactor_per_s": 12.3, "log10_rate_once_there_per_s": 2.5, "log10_rate_at_1_bar_per_s": -4.8, "its_range_over_the_methods": [-6.1, -4.8], "free_energy_of_reaction_eV": 1.9}}}}], "run_times": ["r²SCAN+rVV10 relaxation of the film alone, in VASP, 3 runs (110 atoms): 243 to 399 s each on 16 vCPUs (Intel Xeon).", "a search for the reaction's paths with the learned potential PET-MAD and D3(BJ), 3 runs (114 atoms): 4,247 to 10,523 s each on 8 vCPUs (AMD EPYC, Intel Xeon).", "r²SCAN+rVV10 search for the saddle and its two sides, in VASP, with the learned potential PET-MAD choosing the steps, 6 runs (114 atoms): 1,678 to 6,910 s each on 16 vCPUs (AMD EPYC).", "r²SCAN+rVV10 relaxation of the products, in VASP, with the learned potential PET-MAD choosing the steps, 6 runs (114 atoms): 299 to 366 s each on 16 vCPUs (AMD EPYC, Intel Xeon).", "single points in r²SCAN+rVV10, then rev-vdW-DF2, then r²SCAN, then PBE0-D3(BJ), in VASP, 21 runs (4 to 114 atoms): 165 to 2,582 s each on 16 vCPUs (AMD EPYC, Intel Xeon).", "r²SCAN+rVV10 vibrations of the reacting atoms, by finite differences, in VASP, 24 runs (110 to 114 atoms): 560 to 3,285 s each on 16 vCPUs (AMD EPYC, Intel Xeon).", "r²SCAN+rVV10 single points with no spin, opposed spins and as a triplet, in VASP, 12 runs (114 atoms): 564 to 4,073 s each on 16 vCPUs (AMD EPYC, Intel Xeon).", "r²SCAN+rVV10 relaxation of the film once the gas is taken out, in VASP, with the learned potential PET-MAD choosing the steps, 6 runs (110 atoms): 380 to 897 s each on 16 vCPUs (AMD EPYC, Intel Xeon).", "r²SCAN+rVV10 relaxation and vibrations of the free gas, in VASP (4 atoms): 650 s on 16 vCPUs (Intel Xeon)."]}